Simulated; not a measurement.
{"formula": "BaCa5Te6", "space_group": "C2/m", "property": "refractive index and optical absorption", "method": {"name": "r²SCAN+rVV10 by independent particles, moved to HSE06's gap, without excitons, local fields, phonons or spin–orbit coupling", "program": "dft", "known_error": "In our tests on 54 crystals with direct gaps over 1.2 eV, it missed the refractive index measured below the gap by 3% on average, while Abbe numbers were about a quarter too high, and absorption near the edge was often only half the measured."}, "notes": ["If p, d or f levels of Te form a band edge, spin–orbit coupling mixes them, which can brighten a weak or forbidden transition, though not one that parity forbids, and can shrink the spread between polarisations.", "The onsets share the error of HSE06's gap. In our tests on 150 semiconductors to which it gave 1 to 4 eV, HSE06 missed the measured gap by 0.3 eV on average, and was up to about 1 eV too narrow in ionic ones.", "Coordinates of k are in the reciprocal axes of the conventional cell.", "The remaining notes are on the crystal's structure and ground state.", "The gap in r²SCAN+rVV10 is typically 20 to 30% too narrow, by our tests.", "With spin–orbit coupling a gap in r²SCAN+rVV10 is usually too narrow, so it needn't be nearer the real one than the gap without."], "caution": "Some of these results are doubtful; see the notes after them.", "values": {"refractive_index_at_long_wavelengths": 2.41, "electronic_permittivity": 5.83, "refractive_index_at_589_nm": 2.6, "birefringence_at_long_wavelengths": 0.002, "birefringence_at_589_nm": 0.003, "abbe_number": null, "onset_of_direct_absorption_at_1_per_μm_eV": 3.14, "onset_above_band_gap_eV": 0.88, "onset_of_direct_absorption_at_10_per_μm_eV": 3.36, "direct_absorption_at_589_nm_per_μm": 0, "efficiency_of_an_ideal_solar_cell_0.5_μm_thick_by_direct_absorption_percent": 2.6}, "structure": {"cell": {"a": 7.926, "b": 13.724, "c": 7.918, "beta": 109.57}, "sites": [["Ba", "2a", 0, 0, 0], ["Ca", "2d", 0, 0.5, 0.5], ["Ca", "4g", 0, 0.3323, 0], ["Ca", "4h", 0, 0.1632, 0.5], ["Te", "4i", 0.2622, 0, 0.7416], ["Te", "8j", 0.2391, 0.3257, 0.7414]], "relaxed_in": "r²SCAN+rVV10", "starting_structure": "a calculated one from the Alexandria database"}, "ground_state": {"method": "r²SCAN+rVV10", "program": "dft", "energy_above_hull_meV_per_atom": 25, "magnetic_order": "none"}, "notes_on_the_results": {"notes": ["Every transition is moved up by 0.44 eV, which makes the least direct gap 2.97 eV, as in HSE06. The band gap in HSE06 is 2.26 eV, and without phonons nothing is absorbed between the two.", "The transition across r²SCAN+rVV10's least direct gap, at the zone-boundary point k = (0.5, 0.5, −0.5), is weak: its Kane energy 2|p|²/m is 0.15 eV, as a mean over polarisations. The first transition at that point whose mean Kane energy is 1 eV or more lies 0.26 eV higher.", "Some polarisation reaches 1 per μm at 3.05 eV, and at 3.18 eV all of them do, a spread of 0.13 eV. The first polarisation lies at 5° from a and the last at 33° from c, 82° apart.", "Up to 10 eV, the mean ε₂, smoothed, has a peak of 10 at 5.8 eV.", "The mean index rises by 0.1669 from 656 to 486 nm, for an Abbe number of 9.6, which doesn't count, since with phonons the crystal would absorb some of that light across its indirect gap.", "Sunlight (AM1.5G) offers 9.6 mA/cm² above the band gap of 2.26 eV, of which a film 500 nm thick on a mirror, with no reflection at its front, absorbs 1.5 by direct transitions. With only the radiative loss of a perfect absorber with that gap, a film's efficiency would be 2.6%. With so indirect a gap a real film also absorbs with a phonon's help, as silicon does, and could be far more efficient.", "Spin–orbit coupling, which is left out, narrows the least direct gap by 0.17 eV, and may move the onsets by as much."]}, "run_times": {"this_property": ["HSE06 single point with band energies, 2 runs (12 atoms, 3×3×3 k-mesh): 25 s (bands at 1 k-point) and 31 s (bands at 3 k-points) on 16 vCPUs (AMD EPYC).", "r²SCAN+rVV10 single point with independent-particle optics, 2 runs (12 atoms, 36 k-points): 58 s (1 k-point for the optics, 59 empty bands) and 16 min (100 empty bands) on 4 vCPUs (AMD EPYC).", "Together these used 84 vCPU-minutes."]}}